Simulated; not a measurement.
{"formula": "IrAuSb4", "space_group": "P2_1/c", "property": "band gap", "method": {"name": "HSE06, without phonons or spin–orbit coupling, but for the values that name the coupling", "program": "dft", "known_error": "In our tests HSE06 closed several narrow gaps, of up to 0.3 eV, and an optical one of 0.75 eV. A zero can also be false where the real crystal has a lower symmetry."}, "values": {"band_gap_eV": 0.0, "band_gap_with_spin_orbit_eV": 0.0}, "structure": {"cell": {"a": 6.564, "b": 6.55, "c": 6.555, "beta": 90.52}, "sites": [["Ir", "2a", 0, 0, 0], ["Au", "2d", 0.5, 0, 0.5], ["Sb", "4e", 0.1111, 0.1297, 0.6318], ["Sb", "4e", 0.3645, 0.6195, 0.6156]], "relaxed_in": "r²SCAN", "starting_structure": "a calculated one from the Alexandria database"}, "ground_state": {"method": "r²SCAN", "program": "dft", "energy_above_hull_meV_per_atom": 27, "band_gap_eV": 0.0, "band_gap_with_spin_orbit_eV": 0.0, "magnetic_order": "none"}, "notes_on_the_results": {"notes": ["The valence and conduction bands overlap, by at least 0.59 eV.", "When HSE06 is made self-consistent with spin–orbit coupling, any gap is still under 0.05 eV."]}, "run_times": {"this_property": ["HSE06 single point with band energies (12 atoms, 54 k-points, bands at 11 k-points): 47 s on 16 vCPUs (AMD EPYC).", "HSE06+SOC single point with band energies (12 atoms, 54 k-points, bands at 3 k-points): 5.8 min on 16 vCPUs (AMD EPYC).", "Together these used 1.8 vCPU-hours."]}}